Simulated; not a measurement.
{"formula": "MnGeSe3", "space_group": "R-3", "property": "lattice thermal conductivity", "of": {"temperature_K": 600}, "method": {"name": "the phonons' Boltzmann equation with three-phonon, four-phonon and isotope scattering but none by electrons or spins, and wave-like tunnelling between branches, on forces from r²SCAN+rVV10", "program": "The DFT code, phono3py 4.13 and FourPhonon 1.3, with our own scripts for the force constants", "known_error": "In our test on six metals, against the lattice's part in published calculations that have the electrons' scattering, three came within 15% and three were about 2 to 4 times too high, and four carbides and nitrides that we checked for their high values were 4 to 9 times too high."}, "notes": ["The crystal is taken as perfectly ordered, and any mixing of its elements on one kind of site, as in a solid solution, would usually lower the conductivity, and greatly if their masses differ widely.", "The conductivity is a mean over directions, for the perfect lattice as it is at 0 K, whether or not that survives to this temperature.", "The force constants were fitted to the forces in 142 randomly displaced supercells, without the long-range forces of Born charges, which need a gap.", "Across weak bonds the value is the least sure: in three layered crystals, other random supercells moved it by 11 to 24%, and the ratio of the best direction to the worst by up to 37%.", "The forces are those of the ferromagnetic state that was calculated, at 0 K. Heat that the spins carry is left out, and so is their scattering of phonons. That scattering would lower the lattice's part, above all where the spins are disordered.", "The strongest bonds set the cubic forces' share, which says little of a loosely held atom.", "The carriers' medians are weighted by the heat that each mode carries, and that of the free path needn't be the product of the other two. These medians follow whichever modes still carry the heat, so more scattering can raise them.", "The carriers' speed along a direction is only its part that way, and the figures that name no direction are of the mean.", "Branches are counted from the lowest at each wavevector.", "The phonons' mesh has 1,089 wavevectors, and a listed mode's share of the heat is that of all its equivalent wavevectors together. The modes nearest Γ also stand for the longer waves that the mesh misses, so their shares, and those of the lowest frequencies, depend on the mesh.", "Tunnelling between branches is in the conductivity, and is left out of the shares of the heat and of the medians.", "The heat capacity and the diffusivity too are the vibrations' alone.", "The supercells' electrons are smeared by 0.2 eV, which weakens any anomaly that comes from the Fermi surface.", "Wavevectors q are in the reciprocal axes of the conventional cell.", "The remaining notes are on the crystal's structure and ground state.", "Without a U, r²SCAN+rVV10 can turn an insulating sulfide or selenide with moments into a metal, as r²SCAN did GaV₄S₈ in our tests, though most such metals had no gap in HSE06 either.", "r²SCAN+rVV10 can give a metal moments that are too large, or that the real one lacks, and can choose the wrong order."], "caution": "Some of these results are doubtful; see the notes after them.", "values": {"conductivity_W_per_m_K": 1.8, "conductivity_by_axis_W_per_m_K": {"a": 2.5, "b": 2.5, "c": 0.56}, "isotopically_pure_conductivity_W_per_m_K": 1.8, "conductivity_in_100_nm_grains_W_per_m_K": 1.6, "conductivity_by_axis_within_one_100_nm_grain_W_per_m_K": {"a": 2.1, "b": 2.1, "c": 0.42}, "frequency_below_which_heat_is_carried_in_100_nm_grains_cm-1": {"50%": 48, "90%": 84}, "percent_of_heat_by_the_lowest_three_branches_in_100_nm_grains": 81, "lattice_thermal_diffusivity_mm2_per_s": 1.0, "isochoric_heat_capacity_MJ_per_m3_K": 1.79, "heat_carriers": {"median_free_path_nm": 17, "median_speed_km_per_s": 2.0, "median_lifetime_ps": 7.1, "percent_of_heat_capacity_that_carries_half_the_heat": 1.7}, "heat_carriers_along_the_best_direction": {"median_speed_km_per_s": 1.8, "median_lifetime_ps": 6.9, "percent_of_heat_capacity_that_carries_half_the_heat": 1.2}, "heat_carriers_along_the_worst_direction": {"median_speed_km_per_s": 1.4, "median_lifetime_ps": 12, "percent_of_heat_capacity_that_carries_half_the_heat": 0.13}, "frequency_below_which_heat_is_carried_cm-1": {"50%": 46, "90%": 77}, "percent_of_heat_by_frequency_cm-1": {"0 to 20": 9, "20 to 40": 26, "40 to 60": 38, "60 to 80": 18, "80 to 100": 4, "100 to 120": 4, "over 120": 2}, "percent_of_heat_by_branch": {"1": 19, "2": 27, "3": 37, "4": 4, "5": 2, "6": 2, "7 to 30": 8}, "modes_that_carry_the_most_heat": [{"branch": 3, "at": "q = (1/11, 0, 0)", "equivalent_wavevectors": 6, "frequency_cm-1": 24, "speed_km_per_s": 4.2, "lifetime_ps": 15, "percent_of_heat": 2.9}, {"branch": 3, "at": "q = (0, 1/11, 1/3)", "equivalent_wavevectors": 6, "frequency_cm-1": 25, "speed_km_per_s": 3.9, "lifetime_ps": 12, "percent_of_heat": 1.8}, {"branch": 3, "at": "q = (0, 0, 1/3)", "equivalent_wavevectors": 2, "frequency_cm-1": 15, "speed_km_per_s": 2.5, "lifetime_ps": 65, "percent_of_heat": 1.8}, {"branch": 3, "at": "q = (1/11, 0, 1/3)", "equivalent_wavevectors": 6, "frequency_cm-1": 26, "speed_km_per_s": 3.9, "lifetime_ps": 12, "percent_of_heat": 1.8}, {"branch": 3, "at": "q = (2/11, −1/11, 1/3)", "equivalent_wavevectors": 6, "frequency_cm-1": 41, "speed_km_per_s": 3.9, "lifetime_ps": 12, "percent_of_heat": 1.5}, {"branch": 3, "at": "q = (1/11, 1/11, 0)", "equivalent_wavevectors": 6, "frequency_cm-1": 40, "speed_km_per_s": 4.0, "lifetime_ps": 9.8, "percent_of_heat": 1.3}, {"branch": 2, "at": "q = (1/11, 0, 0)", "equivalent_wavevectors": 6, "frequency_cm-1": 14, "speed_km_per_s": 2.5, "lifetime_ps": 17, "percent_of_heat": 1.1}, {"branch": 1, "at": "q = (0, 1/11, 1/3)", "equivalent_wavevectors": 6, "frequency_cm-1": 15, "speed_km_per_s": 1.9, "lifetime_ps": 28, "percent_of_heat": 1.1}], "heat_capacity_weighted_anharmonic_linewidth_percent_of_frequency": 4.8, "that_linewidth_without_four_phonon_scattering_percent": 2.9, "cubic_forces_at_classical_thermal_displacements_percent_of_harmonic": 28, "four_phonon_percent_of_heat_carrying_phonons_scattering": 13, "tunnelling_percent_of_conductivity": 10}, "structure": {"cell": {"a": 6.38, "c": 19.375}, "sites": [["Mn", "6c", 0, 0, 0.1658], ["Ge", "6c", 0, 0, 0.439], ["Se", "18f", 0.0023, 0.3638, 0.4139]], "relaxed_in": "r²SCAN+rVV10", "starting_structure": "a calculated one from the Alexandria database"}, "ground_state": {"method": "r²SCAN+rVV10", "program": "dft", "energy_above_hull_meV_per_atom": 50, "magnetic_order": "ferromagnetic"}, "notes_on_the_results": {"notes": ["Its phonons live so long that scattering by electrons, which is left out, may well dominate. So the conductivity may be several times too high, and fall too fast with temperature.", "In r²SCAN+rVV10 the crystal has no gap, or one of under 0.1 eV. Heat that electrons carry, which is most of a good metal's, is left out, and so is their scattering of phonons. In our test, InAs, InSb and black phosphorus, whose calculated gaps are under 0.1 eV, came within 13% of their measured conductivities. Cu, TiC and θ-TaN came within 15% of the lattice's part in published calculations that have that scattering, but W was 4 times as high. Al was about 2 to 3.5 times as high as published even without it. TiN, HfN, TaC and NbC, which were checked for their high values, were 4 to 9 times as high as published lattice parts.", "The conductivity would be 15% higher without four-phonon scattering, and 3% lower in the relaxation-time approximation.", "Our own correction for the longest sound waves, which phono3py's mesh samples poorly, gives 6% of the conductivity.", "The grains' walls are taken to scatter every phonon. The conductivity in grains includes 0.19 W/(m K) of tunnelling, which was calculated again with the walls' scattering added to the modes' widths. The values by axis within one grain include tunnelling.", "Tunnelling isn't calculated again for the mean values without four-phonon scattering and with one isotope of each element, but is held at 0.19 W/(m K).", "By the fitted force constants, the lowest optical mode at Γ is 74 cm⁻¹, moving the atoms mostly perpendicular to c, with 81% of its kinetic energy on Se and 15% on Ge; and the lowest mode of the waves that double the cell, at q = (0, 0, 3/2), is 21 cm⁻¹, moving the atoms mostly perpendicular to c, with 64% of its kinetic energy on Se, 20% on Ge and 16% on Mn. Under 40 cm⁻¹ the fit can be off by tens of cm⁻¹, and can hide a weak instability. A mode can be low because its atoms are heavy, so these shares needn't show which atom is held most loosely.", "At 600 K its phonons are strongly damped. Heat then also shifts their frequencies, which is left out, and can change the value by a third or more.", "A separate calculation of its harmonic spectrum, by frozen waves, found no imaginary mode at its own wavevectors.", "The remaining notes are on the crystal's structure and ground state.", "The Mn ions lie on a symmetry axis and, by a rough count from the net moment, may have their d level partly filled. Uniform strains that split it led to no clearly lower state, but no run started from a Jahn–Teller distortion that alternates from ion to ion. So r²SCAN+rVV10 could have missed a gap that needs such a distortion, or an order of the orbitals or charges."]}, "run_times": {"this_property": ["Drawing of randomly displaced supercells: 2 s on 4 vCPUs (Intel Xeon).", "r²SCAN+rVV10 single point, 146 runs (spin-polarised): from 34 s (40 atoms, 16 k-points) to 4.5 min (50 atoms, 3×3×3 k-mesh) on 16 vCPUs (Intel Xeon), summing to 4.4 h.", "phono3py and FourPhonon, phonon Boltzmann transport with three-phonon scattering and randomly sampled four-phonon processes, after a fit of force constants to given forces (10 atoms, 1,089 three-phonon q-points): 3.9 min on 16 vCPUs (AMD EPYC).", "Together these used 71 vCPU-hours."]}}